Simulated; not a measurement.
{"title": "Diffusion of In through MoP, by Mo vacancies", "series": ["Guests in MoP, on the Mo site", "In in conducting borides, oxides and phosphides, on a metal's site"], "method": "Plane-wave PAW DFT in our DFT code, in a neutral periodic cell of the ideal crystal, of fixed size, at 0 K, with no zero-point energy or spin–orbit coupling. The learned potential PET-OMat-S 1.0 proposed starting structures, and gives none of the values. r²SCAN relaxed them with quicker settings: a 2×2×2 k-mesh, a smearing of 0.2 eV, coarser grids, larger cores for a host's late metals, and plane waves that fade out around 390 eV. r²SCAN's energies are single points at those structures, on a 5×5×5 mesh (interpolated from a coarser one) with that cutoff at 450 eV and a search for lower electronic and magnetic states, and are extrapolated from a smearing of 0.1 eV to none. PBEsol, RPBE and optB86b-vdW gave single points on the coarse mesh, with spin only where r²SCAN has moments and with those structures stretched to each one's own lattice, and take r²SCAN's correction for the mesh.", "search": "The potential found 12 forms and tried 105 paths between them. r²SCAN then made 23 relaxations, screened the saddles that could matter by single points, and made 23 climbing-image elastic bands, from bent starts. No saddle's vibrations were calculated. The search allows one vacancy, within 5.8 Å of the guest, and at most one host atom on a wrong site, so it leaves out clusters of vacancies. This is diffusion through the perfect lattice, while in a real film grain boundaries are often much faster.", "definitions": "The migration barrier is the highest saddle of the lowest path found on which the guest can travel without end, over the defect's lowest form. The pair has to travel as a whole, so the vacancy must also get round the guest, or leave it and come back. A binding energy is positive where the two attract. The activation energies are the highest saddle over the lone guest on its site, with and without the cost of making the vacancy, and hold at low temperature while few guests are paired. But where a vacancy costs less than the binding energy, most guests on these sites are paired in equilibrium, so the one with equilibrium vacancies counts from the pair, and equals the migration barrier. Clusters aren't allowed for. A guest that prefers another sort of site has to pay that difference too. A removed host atom goes to a reservoir at either of two limits. Each is where the host meets that pure element (body-centred cubic Mo; black P) or, if that comes first, where the other element's vacancies cost nothing. Each method has its own limits, which are named as in r²SCAN. These are outer bounds, which ignore antisites, the host's other compounds and any that the guest would form. A relaxation volume is by how much the defect would swell the crystal at a fixed shape (which the bulk modulus also assumes), and directions are on the conventional cell's three axes.", "known_errors": "Against measurements, the main method's activation energies with equilibrium vacancies, taken at a pure element's chemical potential or midway between the two and not at these records' narrower limits, were 51% off on average (2.25 eV, and at worst 101% too high, for Mo in MoSi₂) for 10 cases in TiC, ZrC, NbC, NiAl, MoSi₂, TiSi₂, CoSi₂ and TiN, and 9 were too high. That misses our mark for the values. The other functionals erred alike. The cell's size and the search's limits explain a part. The rest, which wasn't tested, is probably that real samples are off stoichiometry, and diffuse by clusters of defects or along boundaries. So diffusion in a real film may be many decades faster. The barrier wasn't checked apart from the other terms. In tests, a final mesh 1.6 times as dense moved 9 barriers by 0.01 eV on average (0.4% of their size, and 0.03 eV at most), and 21 vacancies' formation energies by 0.03 eV on average (1.4% of their size, and 0.13 eV at most). Cells of twice the size moved 14 barriers by 0.09 eV on average (3.0% of their size, and 0.39 eV at most), and 12 vacancies' formation energies by 0.07 eV on average (2.3% of their size, and 0.29 eV at most). VASP in our DFT code's place moved 7 barriers by 0.01 eV on average (0.3% of their size, and 0.02 eV at most), and 4 vacancies' formation energies by 0.01 eV on average (0.3% of their size, and 0.02 eV at most). The search can miss a lower path or form. Of 53 routes that a test searched again, twice as hard and with other potentials, 4 ended with a saddle or a resting form over 0.1 eV lower, and 2 with one that much higher, by up to 23% of the barrier. Binding energies are less sure in proportion. The denser mesh moved 7 of them by 0.03 eV on average (9% of their size, and 0.06 eV at most), and the larger cells moved 10 by 0.04 eV (10%, and 0.14 eV at most).", "doubts": ["Some of these results are doubtful; see the notes after them."], "host": {"name": "MoP", "structure": "WC type", "space_group": "P-6m2 (187)", "r²SCAN lattice constants, Å": [3.236, 3.236, 3.181], "r²SCAN bulk modulus, GPa": 233, "supercell": "128 sites, at least 12.73 Å from their images", "formation energy, eV per atom": {"r²SCAN": -0.71, "PBEsol": -0.76, "RPBE": -0.63, "optB86b-vdW": -0.69}, "r²SCAN mean Bader charges, e": {"Mo": 0.81, "P": -0.81}, "r²SCAN chemical potentials, in eV from the pure elements'": {"Mo-rich": {"Mo": 0.0, "P": -1.41}, "P-rich": {"Mo": -1.41, "P": 0.0}}}, "values": {"migration barrier, eV": {"r²SCAN": 3.92, "PBEsol": 4.11, "RPBE": 3.78, "optB86b-vdW": 3.94}, "vacancy's formation energy, eV": {"against pure Mo": {"r²SCAN": 2.31, "PBEsol": 2.41, "RPBE": 2.08, "optB86b-vdW": 2.24}, "Mo-rich": {"r²SCAN": 2.31, "PBEsol": 2.41, "RPBE": 2.08, "optB86b-vdW": 2.24}, "P-rich": {"r²SCAN": 0.9, "PBEsol": 0.88, "RPBE": 0.82, "optB86b-vdW": 0.87}}, "activation energy with equilibrium vacancies, eV": {"Mo-rich": {"r²SCAN": 5.83, "PBEsol": 6.15, "RPBE": 5.47, "optB86b-vdW": 5.8}, "P-rich": {"r²SCAN": 4.42, "PBEsol": 4.62, "RPBE": 4.22, "optB86b-vdW": 4.43}}, "binding energy of the lowest pair, eV": {"r²SCAN": 0.39, "PBEsol": 0.37, "RPBE": 0.38, "optB86b-vdW": 0.37}, "activation energy at a fixed concentration of vacancies, eV": {"r²SCAN": 3.53, "PBEsol": 3.74, "RPBE": 3.39, "optB86b-vdW": 3.57}, "r²SCAN binding energy of a pair 5.6 Å apart, partly with the quicker settings, eV": 0.06, "the path's highest hop that moves the guest": {"in which": "the guest moves 2.99 Å", "its top over the lowest pair, eV": {"r²SCAN": 0.56, "PBEsol": 0.63, "RPBE": 0.53, "optB86b-vdW": 0.56}}, "directions": "That barrier is for travel within the (0 0 1) plane or any equivalent. A vacancy that goes further than 5.8 Å from the guest wasn't tried, and might open more directions at that barrier.", "migration barrier in all three dimensions (an upper bound), eV": {"r²SCAN": 4.89, "PBEsol": 4.62, "RPBE": 4.48, "optB86b-vdW": 4.6}, "agreement": "r²SCAN, PBEsol, RPBE and optB86b-vdW put the migration barrier from 3.78 to 4.11 eV, a spread of 8% of r²SCAN's value."}, "rates": {"about": "Each is log₁₀ of a rate in s⁻¹, as ν exp(−E/kT) with that functional's energy. ν is 8.4 THz, the frequency in a sine-shaped well of the limiting hop's r²SCAN height, length and mass. That leaves out the entropy and the number of equivalent hops, which can add two or more decades, and an error of 0.1 eV is 0.75 decades at 400 °C.", "one pair's passages over the highest saddle": {"100 °C": {"r²SCAN": -40.0, "PBEsol": -42.5, "RPBE": -38.1, "optB86b-vdW": -40.3}, "400 °C": {"r²SCAN": -16.4, "PBEsol": -17.8, "RPBE": -15.4, "optB86b-vdW": -16.6}, "800 °C": {"r²SCAN": -5.5, "PBEsol": -6.4, "RPBE": -4.8, "optB86b-vdW": -5.6}}}, "the lowest form, in r²SCAN": {"form": "The guest is on a site of Mo, 0.13 Å from its centre. Empty site: Mo (3.1 Å from the guest).", "guest's nearest atoms' distances, Å": {"P": [2.58, 2.58, 2.61, 2.61, 2.64, 2.64], "Mo": [3.14, 3.19, 3.19, 3.24, 3.25]}, "guest's Bader charge, e": 0.98, "guest's Bader volume, Å³": 14.6, "guest's moment, μB": 0.0, "relaxation volume, Å³": 7.9, "atoms around the guest (x y z from it, Å)": "P 1.63 -0.97 -1.75; P 1.63 -0.97 1.75; P -0.11 2.00 -1.68; P -0.11 2.00 1.68; P -1.81 -0.91 -1.69; P -1.81 -0.91 1.69; Mo 1.51 -2.75 0.00; Mo -0.12 0.04 -3.19; Mo -0.12 0.04 3.19; Mo 1.50 2.88 0.00; Mo -1.75 -2.75 0.00; Mo -1.75 2.87 0.00; Mo -3.39 0.06 0.00"}, "the highest saddle, in r²SCAN": {"on a hop in which": "an atom of Mo moves 1.67 Å", "that atom's nearest atoms' distances, Å": {"P": [2.29, 2.29, 2.53, 2.54, 2.94, 2.95], "Mo": [2.65]}, "guest's nearest atoms' distances, Å": {"P": [2.57, 2.57, 2.61, 2.61, 2.64, 2.64], "Mo": [3.13, 3.21, 3.21, 3.21, 3.26]}, "guest's Bader charge, e": 0.98, "guest's Bader volume, Å³": 14.7, "guest's moment, μB": 0.01, "relaxation volume, Å³": 14.7, "atoms around the guest (x y z from it, Å)": "P 1.64 -0.91 -1.75; P 1.64 -0.91 1.75; P -1.81 -0.84 1.68; P -1.81 -0.84 -1.68; P -0.11 2.03 -1.69; P -0.11 2.03 1.70; Mo 3.13 0.09 0.00; Mo -0.10 0.10 3.21; Mo -0.10 0.10 -3.21; Mo -1.80 -2.66 0.00; Mo 1.51 2.89 0.00; Mo -1.73 2.90 0.00; Mo -3.39 0.11 0.00"}, "path": {"about": "Energies here are r²SCAN's with the quicker settings, over form A, which is the lowest with the final ones. These hops can be repeated without end, and each round advances the guest by 2.8 Å along [1 -1 0] on average.", "forms": {"A": {"energy, eV": 0.0, "form": "The guest is on a site of Mo, 0.13 Å from its centre. Empty site: Mo (3.1 Å from the guest)."}, "B": {"energy, eV": 3.67, "form": "The guest is on a site of Mo, 0.14 Å from its centre. Empty or shared sites: Mo (3.1 Å from the guest), Mo (5.5 Å from the guest). An atom of Mo (4.4 Å from the guest) lies off the sites, 2.27 Å from an atom of P."}, "C": {"energy, eV": 0.36, "form": "The guest is on a site of Mo, 0.02 Å from its centre. Empty site: Mo (5.6 Å from the guest)."}}, "hops": [{"from": "A", "to": "B", "in which": "an atom of Mo moves 1.67 Å", "top, eV": 3.92}, {"from": "B", "to": "C", "in which": "an atom of Mo moves 1.65 Å", "top, eV": 3.94}, {"from": "C", "to": "B", "in which": "an atom of Mo moves 1.65 Å", "top, eV": 3.94}, {"from": "B", "to": "A", "in which": "an atom of Mo moves 1.67 Å", "top, eV": 3.92}, {"from": "A", "to": "A", "in which": "an atom of Mo moves 3.23 Å", "top, eV": 3.82}, {"from": "A", "to": "A", "in which": "the guest moves 2.99 Å", "top, eV": 0.57}]}, "notes_on_the_results": {"doubts": ["The final run for the highest saddle fell 0.12 eV into another electronic or magnetic state, and the atoms weren't relaxed again.", "With the final settings the highest saddle has forces of up to 1.01 eV/Å, so its energy may be a little high.", "The final run for another saddle fell 0.12 eV into another electronic or magnetic state, and the atoms weren't relaxed again."]}, "run_times": ["r²SCAN relaxation of the perfect supercell, in our DFT code (128 atoms): 72 s on 16 vCPUs (AMD EPYC).", "r²SCAN single points at the full cutoff, on the fine mesh with a search for lower electronic states, and on the coarse mesh, in our DFT code (128 atoms): 1,116 s on 16 vCPUs (Intel Xeon).", "single points in PBEsol, RPBE, optB86b-vdW, in our DFT code, 2 runs (127 to 128 atoms): 131 to 164 s each on 8 vCPUs (AMD EPYC).", "relaxations of a reference crystal or molecule in each functional, in our DFT code, 8 runs (1 to 8 atoms): 5 to 62 s each on 8 vCPUs (AMD EPYC).", "a search for forms and paths with the learned potential PET-OMat-S 1.0, which only proposes structures (127 atoms): 1,316 s on 8 vCPUs (AMD EPYC).", "a stretch of the search for the lowest path, which is many r²SCAN relaxations and elastic bands, in our DFT code (127 atoms): 627 s on one H100.", "r²SCAN single points at the full cutoff, on the fine mesh with a search for lower electronic states, and on the coarse mesh, in our DFT code, 8 runs (127 to 128 atoms): 34 to 63 s each on one H100.", "single points in PBEsol, RPBE, optB86b-vdW, in our DFT code, 2 runs (127 to 128 atoms): 13 to 160 s each on one H100.", "a search for single sites' forms with the learned potential PET-OMat-S 1.0, which only proposes structures, 2 runs (127 to 128 atoms): 58 to 412 s each on 4 vCPUs (AMD EPYC).", "r²SCAN relaxations of one site, in our DFT code, 2 runs (127 to 128 atoms): 73 to 120 s each on 8 vCPUs (AMD EPYC, AMD EPYC 9755).", "r²SCAN single points at the full cutoff, on the fine mesh with a search for lower electronic states, and on the coarse mesh, in our DFT code (127 atoms): 407 s on 32 vCPUs (AMD EPYC)."]}